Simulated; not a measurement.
{"step": "BHF2* → BHF* + F*", "face": "Ir(111)", "about": "Part of a network of reactions for the thermal atomic layer deposition of Ir on itself. The slab was cut from the crystal at rev-vdW-DF2's lattice (a = 3.859 Å), and is 11.1 Å thick, with its lowest 67% of atoms held. In rev-vdW-DF2's tests of this slab with Cl, CO and an adatom, a finer k-mesh than the energies' moved an energy of adsorption by up to 0.02 eV (1.0%), a wider cell (where the site was the same) by 0.05 eV (2.3%), and more held layers by 0.06 eV (2.9%), where the percentages are of those energies' mean size.", "method": "Plane-wave PAW DFT in our DFT code. rev-vdW-DF2 made the structures and vibrations, from starts that learned potentials proposed, and r²SCAN+rVV10, optB88-vdW and RPBE are single points on those structures. optB88-vdW is close kin to rev-vdW-DF2, so their agreement shows little, and RPBE has no dispersion, so it binds large fragments too weakly. A star marks what is adsorbed. Each fragment is alone in its cell on a clean face, where a film that grows is crowded and rough. Energies are electronic, with no zero-point energy unless they say so. The slab is Ir96, with its lowest 64 atoms held, in a cell of 1.03 nm² by 30 Å, with a dipole correction. Its k-mesh is 2×2 shifted for structures and 3×3 shifted for energies, which are extrapolated from a Gaussian smearing of 0.2 eV. Each energy had a search for lower electronic states. rev-vdW-DF2's also tested for a magnet, and the other methods have spin only where it found one. Wavenumbers are with the slab held still, so by the reduced mass the stretch of a bond to one of its atoms is too low, by up to about half where that atom is much the lighter. Reactants and products are each at their lowest found, and apart, from runs that aren't among those timed here. Free molecules and solids were relaxed in rev-vdW-DF2 too, in cells and meshes of their own, and each method has one cutoff for them and the slab. Atoms count as bonded within 1.22 times the sum of their covalent radii plus 0.1 Å, and hollows of different stacking aren't told apart.", "search": "The learned potential PET-MAD began 36 scans and 80 guesses with the bonds half made, and refined the lowest. Another learned potential climbed from 32 copies of the lowest tops. DFT tried 4 of the lowest paths, and a lower one may exist. Moves between sites and conformers are taken to be faster than the step. One calculator jumped between all these structures, which is the likely cause of any warning on its trajectory's energy.", "known_errors": ["Against 15 barriers of small molecules on Ru, Rh, Ir and NiAl, derived from measurements (three are those of functionals that match molecular beams, one of them RPBE), the mean absolute error was 0.41 eV (46% of the mean size) in rev-vdW-DF2, 0.50 (55%) in r²SCAN+rVV10, 0.35 (39%) in optB88-vdW and 0.16 (18%) in RPBE. On average rev-vdW-DF2 put the 7 from the gas 0.56 eV (77%) too low, the 5 splittings on the surface 0.29 eV (31%) too low and the 3 recombinations 0.28 eV (22%) too high. In rev-vdW-DF2, 29 differences between them of over 0.2 eV (0.87 on average) were 58% off, and 86% had the right sign. So rev-vdW-DF2 missed our pass mark (0.2 eV and 25%, with differences under 50% off and 85% right in sign). RPBE met it. Trends between faces are barely tested. No measured case had a halogen, a precursor or a large ligand, or was on Mo or a silicide.", "A random 162 steps were searched again on PET-MAD alone, about three times as hard and from another seed. In rev-vdW-DF2 its top was over 0.1 eV lower (about 14% of a typical barrier) in 24, and that much higher in 11. Only 10 of the lower ones were converged saddles that lead to the products, and those were at most 0.5 eV lower.", "As a test of the program alone, VASP made r²SCAN+rVV10 single points on the same structures for 1099 steps of smaller fragments without spin. Its barriers differed from our DFT code's by a mean 0.004 eV (0.6% of their mean size), and by at most 0.03."], "outcome": "On the lowest proposed path DFT couldn't converge this step's saddle, so the barrier is only an estimate, which may be too high or too low. The top is no stationary point: DFT relaxed it with its reacting coordinates held where PET-MAD's path was highest, and with springs on any other bond within the adsorbate that was about to part. ", "in_rev-vdW-DF2": {"apart": {"BHF*": "B to 1 Ir", "F*": "F to 1 Ir"}, "at_the_top": {"own_bonds_Å": {"F1–B2": 1.34, "B2–H3": 1.2, "B2–F4": 1.32}, "bader_charge_e": -0.04, "bader_charges_e": {"F1": -0.83, "B2": 2.19, "H3": -0.57, "F4": -0.83}, "work_function_eV": {"clean": 5.75, "with_it": 5.73}, "largest_move_of_a_slab_atom_Å": 0.0, "wavenumbers_cm-1": "16 26 44 63 68 154 514 855 1036 1095 1318 2611"}}, "notes": ["BHF2* has no energy, as it relaxed to BF2* + H*.", "Past the top further bonds part, to give BF* + F* + H*, so the path doesn't end at the equation's products, and any backward rate follows only from detailed balance.", "No barrier was sought between the gas and its adsorbed state."], "run_times": ["a search for a fragment's poses with the learned potential PET-MAD (100 atoms): 863 s on 16 vCPUs (AMD EPYC).", "a search for a step's saddles with the learned potential PET-MAD (100 atoms): 6,593 s on 16 vCPUs (Intel Xeon).", "rev-vdW-DF2 search for a saddle and its ends in our DFT code, with the learned potential PET-MAD choosing the steps (100 atoms): 5,076 s on 16 vCPUs (Intel Xeon).", "rev-vdW-DF2 relaxation of a slab in our DFT code (96 atoms): 58 s on 16 vCPUs (AMD EPYC).", "rev-vdW-DF2 single point on a slab in our DFT code, with a search for lower electronic states, 3 runs (96 to 100 atoms): 37 to 588 s each on 16 vCPUs (AMD EPYC, Intel Xeon).", "r²SCAN+rVV10 single point on a slab in our DFT code, with a search for lower electronic states, 2 runs (96 to 100 atoms): 254 to 276 s each on 16 vCPUs (AMD EPYC).", "optB88-vdW single point on a slab in our DFT code, with a search for lower electronic states, 2 runs (96 to 100 atoms): 70 to 112 s each on 16 vCPUs (AMD EPYC, Intel Xeon).", "RPBE single point on a slab in our DFT code, with a search for lower electronic states, 2 runs (96 to 100 atoms): 52 to 151 s each on 16 vCPUs (AMD EPYC, Intel Xeon).", "searches for saddles and their ends with a learned potential, and not DFT (100 atoms): 11 s on one shared H100.", "rev-vdW-DF2 force constants of an adsorbate by finite differences in our DFT code (100 atoms): 577 s on 16 vCPUs (AMD EPYC)."]}